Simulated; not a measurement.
{"formula": "ZnMnGa4S8", "space_group": "P-4", "property": "magnetic ground state among collinear orders", "method": {"name": "r²SCAN", "program": "dft", "known_error": "On insulators without a U in our tests, it told rightly whether a magnet has a net moment or is an antiferromagnet in 124 of 135, missed measured ordered moments by 0.4 μB on average, and gave an order to 9 of 22 that really have none. Its competing phases and elements may have used one too. Put on one zero, their energies agreed within 0.13 meV per atom in nine of ten, but about one magnetic run in fifty ended in another state."}, "notes": ["The moments are spins alone, and a site's is that within a sphere whose radius is about 0.4 of its atom's shortest bond."], "caution": "Some of these results are doubtful; see the notes after them.", "structure": {"cell": {"a": 5.377, "c": 10.355}, "sites": [["Zn", "1a", 0, 0, 0], ["Mn", "1d", 0.5, 0.5, 0.5], ["Ga", "1b", 0, 0, 0.5], ["Ga", "1c", 0.5, 0.5, 0], ["Ga", "2g", 0, 0.5, 0.2478], ["S", "4h", 0.2385, 0.2426, 0.6324], ["S", "4h", 0.2523, 0.7421, 0.8712]], "relaxed_in": "r²SCAN", "starting_structure": "a calculated one, made by putting other elements into a structure from the Materials Project or the Crystallography Open Database and relaxing it with the learned potential PET-OMat"}, "values": {"magnetic_order": "antiferromagnetic", "kind_of_order_is_decided_in_this_method": true, "net_moment_μB_per_formula_unit": 0.0, "site_moments_μB": {"Mn": [4.18, -4.18]}, "list_of_orders": [{"order": "the ground state's order (spins opposed in half of the Mn–Mn pairs at 5.38 Å and all at 10.36 Å)", "energy_meV_per_magnetic_atom": -7.1}, {"order": "spins opposed in half of the Mn–Mn pairs at 5.38 Å and none at 10.36 Å", "energy_meV_per_magnetic_atom": -6.9}, {"order": "spins opposed in all of the Mn–Mn pairs at 5.38 Å and all at 10.36 Å", "energy_meV_per_magnetic_atom": -2.5}, {"order": "spins opposed in all of the Mn–Mn pairs at 5.38 Å and none at 10.36 Å", "energy_meV_per_magnetic_atom": -2.4}, {"order": "parallel spins", "energy_meV_per_magnetic_atom": 0}]}, "ground_state": {"method": "r²SCAN", "program": "dft", "energy_above_hull_meV_per_atom": 1}, "notes_on_the_results": {"notes": ["By their coarse meshes of k-points, the list's energies can be several meV off.", "Spins are opposed in half of the Mn–Mn pairs at 5.38 Å and in all at 7.60 Å. The spins form alternating (101) layers, 4.8 Å apart.", "This is the lowest state found from six collinear starts. The list's distances and energies, per Mn, are from rougher runs with fewer k-points, on the structure relaxed from parallel spins. With the full k-points, and relaxed only where that promised a gain, this state lies 6.9 meV per Mn below parallel spins. Relaxing this order promised next to no gain, so its structure is the one to which the parallel start relaxed. The list leaves out further states, from −0.1 up.", "Without a U, the gap in r²SCAN of a compound with moments on an open d shell can be several times too narrow."]}}